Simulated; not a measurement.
{"formula": "Sr2MnNbO6", "space_group": "I4/m", "property": "effective masses", "method": {"name": "r²SCAN+U without spin–orbit coupling or phonons, as the bare bands' conductivity masses, averaged over each edge's carriers at 300 K", "program": "The DFT code and BoltzTraP2 26.3.1", "known_error": "We have no test on magnets, whose masses depend strongly on the functional and the U."}, "notes": ["A carrier's mass is the harmonic mean over directions.", "The distance to the next band is the least at one k-point, among the states within 0.1 eV of the edge.", "The moments are held in their order, which a real crystal may have lost at 300 K. Another order, even of nearly the same energy, can halve or double a heavy mass.", "Values are capped at 50 mₑ. A heavier mass is only rough, and the interpolation's noise can make it far too light.", "These masses can depend strongly on the U, and with the same U two codes differed by a quarter in one of our tests. Real carriers in such a crystal may hop as small polarons, which are left out.", "The remaining notes are on the crystal's structure and ground state.", "In our tests on oxides, the gap in r²SCAN with a U missed measured ones by 0.5 eV on average, and was about as often too wide as too narrow.", "r²SCAN+U can choose the wrong magnetic order, or give one to a crystal that really has none."], "caution": "Some of these results are doubtful; see the notes after them.", "structure": {"cell": {"a": 5.675, "c": 7.766}, "sites": [["Sr", "4d", 0, 0.5, 0.25], ["Mn", "2a", 0, 0, 0], ["Nb", "2b", 0, 0, 0.5], ["O", "4e", 0, 0, 0.243], ["O", "8h", 0.223, 0.2899, 0]], "relaxed_in": "r²SCAN+U (U = 1.7 eV on Mn)", "starting_structure": "a calculated one from the Materials Project"}, "values": {"electron_mass_mₑ": 0.52, "electron_masses_by_direction_mₑ": {"in the ab plane": 0.86, "along c": 0.29}, "electron_density_of_states_mass_mₑ": 0.57, "effective_density_of_conduction_states_at_300_K_per_cm3": 1.1e+19, "distance_to_the_next_conduction_band_of_its_spin_eV": 1.07, "hole_mass_mₑ": 0.76, "hole_masses_by_direction_mₑ": {"in the ab plane": 0.51, "along c": "over 50"}, "hole_density_of_states_mass_mₑ": 2.9, "effective_density_of_valence_states_at_300_K_per_cm3": 1.3e+20, "distance_to_the_next_valence_band_of_its_spin_eV": 1.72}, "ground_state": {"method": "r²SCAN+U", "program": "dft", "energy_above_hull_meV_per_atom": 9, "magnetic_order": "antiferromagnetic"}, "notes_on_the_results": {"notes": ["Holes: 0.51 mₑ in the ab plane and 710 along c, with a harmonic mean of 0.76. Their density-of-states mass, with all bands and valleys, is 2.95 mₑ. At the edge's own wavevector, the next band of its spin lies 2.11 eV lower. Among the states within 0.1 eV of the edge, that vertical distance falls to about 1.72 eV.", "The gap of these bands, 0.33 eV, is well under HSE06's, 1.77, but HSE06 can overstate the gaps of such compounds, so either may be the nearer.", "The real crystal may be a metal, without these band edges.", "The magnetic cell is twice as large as the crystal's primitive cell. That folds the bands, so the next band can be the same one, brought from another wavevector.", "The remaining notes are on the crystal's structure and ground state.", "The crystal lies 9 meV per atom above another structure of this formula, one from the Materials Project in space group P2_1/m."]}, "run_times": {"this_property": ["r²SCAN+U single point with band energies, 6 runs (20 atoms, 192 k-points, spin-polarised): from 30 s (bands at 67 k-points) to 73 s (bands at 320 k-points) on 16 vCPUs (AMD EPYC), summing to 5.1 min.", "BoltzTraP2, band interpolation and Boltzmann transport (20 atoms, 4 bands, 683 irreducible k-points): 42 s on 4 vCPUs (AMD EPYC).", "Together these used 84 vCPU-minutes."]}}